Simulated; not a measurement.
{"formula": "MgZnSe2", "space_group": "P3m1", "property": "refractive index and optical absorption", "method": {"name": "r²SCAN by independent particles, moved to HSE06's gap, without excitons, local fields, phonons or spin–orbit coupling", "program": "dft", "known_error": "In our tests on 54 crystals with direct gaps over 1.2 eV, it missed the refractive index measured below the gap by 3% on average, while Abbe numbers were about a quarter too high, and absorption near the edge was often only half the measured."}, "notes": ["The onsets share the error of HSE06's gap. In our tests on 150 semiconductors to which it gave 1 to 4 eV, HSE06 missed the measured gap by 0.3 eV on average, and was up to about 1 eV too narrow in ionic ones.", "The remaining notes are on the crystal's structure and ground state.", "The gap in r²SCAN is typically 20 to 30% too narrow, by our tests."], "caution": "Some of these results are doubtful; see the notes after them.", "structure": {"cell": {"a": 3.982, "c": 6.545}, "sites": [["Mg", "1a", 0, 0, 0], ["Zn", "1b", "1/3", "2/3", 0.4677], ["Se", "1b", "1/3", "2/3", 0.8312], ["Se", "1c", "2/3", "1/3", 0.311]], "relaxed_in": "r²SCAN", "starting_structure": "a calculated one from the Alexandria database"}, "values": {"refractive_index_at_long_wavelengths": 2.46, "electronic_permittivity": 6.05, "refractive_index_at_589_nm": 2.64, "refractive_index_at_589_nm_by_polarisation": {"across c": 2.62, "along c": 2.68}, "birefringence_at_long_wavelengths": 0.048, "birefringence_at_589_nm": 0.058, "abbe_number": null, "onset_of_direct_absorption_at_1_per_μm_eV": 2.38, "onset_above_band_gap_eV": 0.05, "onset_of_direct_absorption_at_10_per_μm_eV": 3.68, "direct_absorption_at_589_nm_per_μm": 0, "efficiency_of_an_ideal_solar_cell_0.5_μm_thick_by_direct_absorption_percent": 14.2}, "ground_state": {"method": "r²SCAN", "program": "dft", "energy_above_hull_meV_per_atom": 95, "magnetic_order": "none"}, "notes_on_the_results": {"notes": ["Every transition is moved up by 0.38 eV, which makes the least direct gap 2.33 eV, as in HSE06. That is also its band gap.", "The transition across r²SCAN's least direct gap, at Γ, is allowed: its Kane energy 2|p|²/m is 9.06 eV, as a mean over polarisations (8.2 across c and 11 along c). That is summed over the 3 transitions within about 0.03 eV of the lowest.", "The polarisations' onsets lie close together: their spread, from where one reaches 1 per μm to where all do, is 0.02 eV.", "Up to 9 eV, the mean ε₂, smoothed, has peaks of 9.6 at 5.4 eV, 9.1 at 6.9 eV and 10 at 7.7 eV.", "The mean index rises by 0.1683 from 656 to 486 nm, for an Abbe number of 9.8, which doesn't count, since the crystal absorbs at or near those wavelengths.", "Sunlight (AM1.5G) offers 8.5 mA/cm² above the band gap of 2.33 eV, of which a film 500 nm thick on a mirror, with no reflection at its front, absorbs 7.6. With only the radiative loss of a perfect absorber with that gap, a film's efficiency would be 14.2%.", "Spin–orbit coupling, which is left out, narrows the least direct gap by 0.14 eV, and may move the onsets by as much.", "The remaining notes are on the crystal's structure and ground state.", "Another structure of this formula, one from Alexandria in space group Pna2_1, lies 82 meV per atom below the crystal."]}, "run_times": {"this_property": ["HSE06 single point with band energies (4 atoms, 144 k-points, bands at 1 k-point): 15 s on 16 vCPUs (AMD EPYC).", "r²SCAN single point with independent-particle optics, 2 runs (4 atoms, 240 k-points): 8 s (1 k-point for the optics, 8 empty bands) and 79 s (18 empty bands) on 4 vCPUs (AMD EPYC).", "Together these used 9.8 vCPU-minutes."]}}